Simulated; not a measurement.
{"formula": "LaPt2", "space_group": "Fd-3m", "property": "electric field gradients and quadrupole couplings", "method": {"name": "r²SCAN", "program": "dft", "known_error": "In our tests on 74 crystals, 83 quadrupole couplings of various elements lay typically 10% from the measured ones, and within 25% four times in five, though small ones can be far off."}, "notes": ["The gradients are for atoms at rest. Vzz is the tensor's principal value of largest size.", "Spin–orbit coupling is left out, which can move the gradients at and beside Pt. In our tests it moved some heavy elements' by next to nothing, and Bi's in Bi₂Se₃ by over half."], "structure": {"origin_choice": 2, "cell": {"a": 7.823}, "sites": [["La", "8a", 0.125, 0.125, 0.125], ["Pt", "16d", 0.5, 0.5, 0.5]], "relaxed_in": "r²SCAN", "starting_structure": "a measured one from the Crystallography Open Database"}, "values": {"sites": {"La": {"Vzz_1e21_V_per_m2": 0.0}, "Pt": {"Vzz_1e21_V_per_m2": null}}}, "ground_state": {"method": "r²SCAN", "program": "dft", "energy_above_hull_meV_per_atom": 10, "magnetic_order": "none"}, "notes_on_the_results": {"notes": ["In 10²¹ V/m², Vzz comes out as −21.6 (asymmetry 0.00) at Pt. That isn't given as a value, since it's what is left of large parts that cancel, on which our codes have disagreed."]}, "run_times": {"this_property": ["r²SCAN single point with electric field gradients, 2 runs (6 atoms): 6 s (12×12×12 k-mesh) and 8 s (15×15×15 k-mesh) on 4 vCPUs (AMD EPYC)."]}}